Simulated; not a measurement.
{"formula": "SrNi2Zn", "space_group": "R-3m", "property": "plasma frequency and Fermi velocity", "method": {"name": "r²SCAN", "program": "The DFT code and BoltzTraP2 26.3.1", "known_error": "In our tests on 28 metals, its plasma frequencies missed the measured ones by 13% in the median and were mostly too high, most of all in the magnets Fe and FeSn, at 1.7 and 2.6 times the measured."}, "notes": ["BoltzTraP2 interpolated the bands from 264 irreducible k-points. The sums over the Fermi surface are at 300 K, without spin–orbit coupling. The plasma frequency is Drude's, unscreened. All electrons are taken to have one mean free path λ, which isn't calculated. Correlations that make electrons heavier are left out."], "structure": {"cell": {"a": 4.143, "c": 15.549}, "sites": [["Sr", "3a", 0, 0, 0], ["Ni", "6c", 0, 0, 0.1839], ["Zn", "3b", 0, 0, 0.5]], "relaxed_in": "r²SCAN", "starting_structure": "a calculated one from the Open Quantum Materials Database"}, "values": {"plasma_frequency_eV": 4.7, "rms_fermi_velocity_1e5_m_per_s": 5.69, "resistivity_times_mean_free_path_1e-16_ohm_m2": 13.2, "lowest_plasma_frequency_eV": 2.79, "highest_plasma_frequency_eV": 5.4, "resistivity_times_mean_free_path_along_best_axis_1e-16_ohm_m2": 10.3, "resistivity_times_mean_free_path_along_worst_axis_1e-16_ohm_m2": 31.5}, "ground_state": {"method": "r²SCAN", "program": "dft", "energy_above_hull_meV_per_atom": 0, "magnetic_order": "none"}, "notes_on_the_results": {"notes": ["The plasma frequency is 5.40 eV in the ab plane and 2.79 along c, with a root mean square of 4.70. On their own k-mesh, these sums have 0.50 states per eV and atom at the Fermi level.", "The resistivity times λ is 10.3 × 10⁻¹⁶ Ω m² in the ab plane and 31.5 along c, with a harmonic mean of 13.2."]}, "run_times": {"this_property": ["r²SCAN single point with band energies, 3 runs (4 atoms, 675 k-points): from 11 s (bands at 133 k-points) to 15 s (bands at 320 k-points) on 4 vCPUs (AMD EPYC), summing to 40 s.", "BoltzTraP2, band interpolation and Boltzmann transport, 2 runs (4 atoms, 4 bands): 8 s (133 irreducible k-points) and 9 s (264 irreducible k-points) on 4 vCPUs (AMD EPYC).", "Together these used 3.8 vCPU-minutes."]}}